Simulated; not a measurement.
{"formula": "MgSO4·5H2O", "space_group": "P-1", "property": "band gap", "method": {"name": "HSE06, without phonons or spin–orbit coupling, but for the values that name the coupling", "program": "dft"}, "caution": "The crystal's structure or ground state is in some doubt; see the notes after the results.", "structure": {"cell": {"a": 5.488, "b": 6.603, "c": 10.523, "alpha": 69.03, "beta": 82.24, "gamma": 78.84}, "sites": [["Mg", "1a", 0, 0, 0], ["Mg", "1b", 0, 0, 0.5], ["H", "2i", -0.0207, 0.4082, 0.348], ["H", "2i", 0.1946, 0.249, 0.5799], ["H", "2i", 0.1574, 0.8182, 0.7942], ["H", "2i", 0.2177, 0.3186, 0.9841], ["H", "2i", 0.2931, 0.6208, 0.6383], ["H", "2i", 0.2618, 0.3068, 0.8351], ["H", "2i", 0.1712, 0.4849, 0.1277], ["H", "2i", 0.4306, 0.0779, 0.5831], ["H", "2i", 0.2553, 0.2335, 0.2054], ["H", "2i", 0.3766, 0.7587, 0.8859], ["S", "2i", 0.2848, 0.7705, 0.2808], ["O", "2i", 0.1251, 0.7042, 0.6402], ["O", "2i", 0.1385, 0.294, 0.9134], ["O", "2i", 0.2753, 0.1393, 0.5389], ["O", "2i", 0.2162, 0.8532, 0.8657], ["O", "2i", 0.0903, 0.6323, 0.3426], ["O", "2i", 0.2475, 0.9502, 0.3415], ["O", "2i", 0.2725, 0.8749, 0.1318], ["O", "2i", 0.2964, 0.3584, 0.1264], ["O", "2i", 0.4657, 0.3572, 0.6903]], "relaxed_in": "r²SCAN+rVV10", "starting_structure": "a calculated one from the Materials Project"}, "values": {"band_gap_eV": 7.11, "gap_type": "direct", "valence_top_at": "Γ", "conduction_bottom_at": "Γ", "least_direct_gap_eV": 7.11, "band_gap_with_spin_orbit_eV": 7.1}, "ground_state": {"method": "r²SCAN+rVV10", "program": "dft", "energy_above_hull_meV_per_atom": 12, "band_gap_eV": 5.79, "magnetic_order": "none"}, "notes_on_the_results": {"notes": ["The gap with spin–orbit coupling is HSE06's, less the 0.01 eV that the coupling takes from the gap in r²SCAN on this structure.", "The remaining notes are on the crystal's structure and ground state.", "The crystal's relaxation moved far from the starting structure.", "Another structure of this formula, a measured one (COD 9007552) in space group P-1 too but with its atoms arranged differently, lies 11 meV per atom below the crystal."], "on_the_method": {"known_error": "In our tests on 19 crystals other than halides to which it gave over 6 eV, HSE06 missed the measured gap, mostly an edge of absorption, by 0.65 eV on average, and was usually too narrow."}}, "run_times": {"this_property": ["HSE06 single point with band energies (42 atoms, 18 k-points, bands at 6 k-points): 33 s on 16 vCPUs (AMD EPYC).", "r²SCAN single point, 2 runs (42 atoms): 6 s (32 k-points) and 18 s (120 k-points) on 16 vCPUs (AMD EPYC).", "r²SCAN single point with band energies, 2 runs (42 atoms, 32 k-points): 7 s (bands at 7 k-points) and 15 s (bands at 110 k-points) on 16 vCPUs (AMD EPYC).", "r²SCAN+SOC single point with band energies (42 atoms, 32 k-points, with a search for the band edges over many further k-points): 28 s on 16 vCPUs (AMD EPYC).", "Together these used 29 vCPU-minutes.", "Of these, the runs added for a study of the band edges with spin–orbit coupling (methods run: r²SCAN, r²SCAN+SOC) used 20 vCPU-minutes.", "A calculation may also rest on runs that weren't added for it."]}}